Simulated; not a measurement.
{"formula": "Rb2PaI5Cl", "space_group": "I4mm", "property": "relaxed structure and formation energy", "method": {"name": "r²SCAN+rVV10", "program": "dft", "known_error": "On compounds of Pa to Cm in our tests, with or without rVV10, it missed over 50 measured formation enthalpies by 0.07 to 0.08 eV per atom and 147 volumes by 2.2% on average. Its competing phases and elements may have used any of our builds. Put on one zero, their energies agreed within 0.13 meV per atom in nine of ten, but about one magnetic run in fifty ended in another state."}, "notes": ["A learned potential took the relaxation's first steps, and DFT finished it. No distortion of lower symmetry was looked for, except any that an order of spins or orbitals brings, so the crystal may be unstable against one.", "The values with spin–orbit coupling rest on a further run, with no atom moved and the spins started along c. All the others leave it out. With Pa to Cm we haven't tested the coupling's effect on the formation energy against measurement, and it can differ much between functionals and between programs.", "The hull is built from a list of measured and predicted phases of these elements, in the same method. Most of those were relaxed by a learned potential and then loosely by DFT, which in a few left the potential's cell as it was.", "In our tests the cohesive energies of Th to Cm missed by up to 1 eV per atom.", "A label such as I1 counts that element's sites, in the structure's order.", "The formation energy is relative to bcc Rb, tetragonal Pa, solid I₂ and Cl₂ molecules.", "Our list of phases has no other structure of this formula, so none was compared.", "Few compounds of Pa have been made, so a missing competing phase is likelier than usual.", "A partly filled 5f shell has several states in r²SCAN, and a calculation can end in one that is up to 0.1 eV per atom above the lowest, with another gap and another ranking of the magnetic orders.", "The moments on protactinium are the spins alone, without the orbital moment, which opposes the spin and is usually as large or larger. The real moments on protactinium, and their order, may be quite different, or they may vanish.", "Protactinium has no stable isotope, so this crystal is radioactive.", "Its gap is called direct or indirect in the zone of the magnetic cell, which is twice as large as the crystal's primitive cell and folds its bands. r²SCAN puts the filled 5f levels of protactinium too high and the empty ones too low, so the real gap may be much wider than r²SCAN's, as it was by 1.5 to 2 eV in our tests of three dioxides.", "With spin–orbit coupling a gap in r²SCAN+rVV10 is usually too narrow, so it needn't be nearer the real one than the gap without.", "r²SCAN+rVV10 can choose the wrong magnetic order, or give one to a crystal that really has none."], "values": {"formation_energy_eV_per_atom": -1.579, "energy_above_hull_meV_per_atom": 29, "cohesive_energy_eV_per_atom": 3.48, "band_gap_eV": 1.17, "gap_is_direct": true, "least_direct_gap_eV": 1.17, "density_g_per_cm3": 4.56, "volume_Å3_per_atom": 43.35, "magnetic_order": "antiferromagnetic", "kind_of_order_is_decided_in_this_method": true, "net_moment_μB_per_formula_unit": 0.0, "formation_energy_with_spin_orbit_eV_per_atom": -1.567, "band_gap_with_spin_orbit_eV": 0.96, "dimensions_of_bonding": 3, "is_polar": true, "nearest_neighbours_Å": {"Pa–Cl": 2.59, "Pa–I": 2.99, "Rb–I": 4.03}, "neighbours": {"Rb": "10 I (4 at 4.03, 4 at 4.08 and 2 at 4.20 Å)", "Pa": "1 Cl at 2.59 Å and 5 I (1 at 2.99 and 4 at 3.03 Å) [PaClI₅ octahedron]", "I1": "1 Pa at 2.99 Å and 4 Rb at 4.20 Å", "I2": "1 Pa at 3.03 Å and 4 Rb (2 at 4.03 and 2 at 4.08 Å)", "Cl": "1 Pa at 2.59 Å"}, "shortest_distances_of_other_pairs_Å": {"Rb–Cl": 4.2}, "lowest_mixture_of_other_formulas": [{"formula": "Rb2PaI6", "space_group": "P2_1/c", "share_of_atoms": 0.833, "formation_energy_eV_per_atom": -1.455, "structure_is_by_analogy": true}, {"formula": "Rb2PaCl6", "space_group": "P6_3mc", "share_of_atoms": 0.167, "formation_energy_eV_per_atom": -2.368, "structure_is_by_analogy": true}], "energy_above_that_mixture_meV_per_atom": 29}, "structure": {"cell": {"a": 8.4, "c": 11.061}, "sites": [["Rb", "4b", 0, 0.5, 0], ["Pa", "2a", 0, 0, 0.243], ["I", "2a", 0, 0, 0.5135], ["I", "8c", 0.2552, 0.2552, 0.2534], ["Cl", "2a", 0, 0, 0.0084]], "relaxed_in": "r²SCAN+rVV10", "before_relaxation": {"source": "a calculated one from the Alexandria database", "space_group": "I4mm", "cell": {"a": 8.64, "c": 11.479}, "sites": [["Rb", "4b", 0, 0.5, 0], ["Pa", "2a", 0, 0, 0.2487], ["I", "2a", 0, 0, 0.5117], ["I", "8c", 0.2498, 0.2498, 0.2546], ["Cl", "2a", 0, 0, 0.0228]]}}, "notes_on_the_results": {"notes": ["The spins lie 8.1 Å or more apart and hardly couple, so they would be paramagnetic at all but the lowest temperatures."]}, "run_times": {"relaxation_and_ground_state": ["The learned potential PET-MAD, first guess at the structure, which DFT may not use (9 atoms): 14 s on 4 vCPUs (Intel Xeon).", "r²SCAN+rVV10 single point, 5 runs: from 9 s (9 atoms, 16 k-points, light settings) to 25 s (18 atoms, 8 k-points, spin-polarised, light settings) on 4 vCPUs (Intel Xeon), summing to 94 s.", "r²SCAN+rVV10 relaxation, 4 runs (spin-polarised): from 14 s (9 atoms, 5×5×5 k-mesh, 2 steps) to 68 s (18 atoms, 64 k-points, 2 steps) on 16 vCPUs (Intel Xeon), summing to 2.2 min.", "r²SCAN+rVV10 single point with band energies, 3 runs (18 atoms, spin-polarised): from 19 s (8 k-points, bands at 9 k-points) to 73 s (64 k-points, bands at 40 k-points) on 16 vCPUs (Intel Xeon), summing to 2.6 min.", "r²SCAN+rVV10+SOC single point with band energies, 2 runs (18 atoms, 8 k-points): 36 s (bands at 9 k-points) and 73 s (with a search for the band edges over many further k-points) on 16 vCPUs (Intel Xeon).", "Together these used 1.9 vCPU-hours."]}}